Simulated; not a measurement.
{"formula": "ScIn4I7", "space_group": "C2/m", "property": "Bader charges", "method": {"name": "r²SCAN+rVV10, with Bader's analysis of the density", "program": "our DFT code", "known_error": "In our tests on over 100 crystals, our DFT code's and VASP's mean charges of an element differed by 0.01 e in the median, and by about 0.3 e at most, in perchlorates, where our DFT code's match a calculation with all the electrons."}, "notes": ["Sites are numbered by element in the order of the structure's list, and are given only where an element's atoms differ by 0.05 e or more.", "A Bader charge is not an oxidation state: in a salt it's usually smaller, and in an alloy it also counts how the atoms share the space.", "Our own script averages the atoms' charges, and gives any maximum of the density on a bond between two like atoms of a non-metal or metalloid to those atoms.", "The values leave out spin–orbit coupling.", "The remaining notes are on the crystal's structure and ground state.", "The gap of a halide in r²SCAN+rVV10 is typically 25 to 35% too narrow, by our tests."], "values": {"mean_charges_e": {"Sc": 1.79, "In": 0.64, "I": -0.62}, "charges_of_unlike_sites_e": {"I1": -0.66, "I2": -0.64, "I3": -0.63, "I4": -0.58}, "mean_basin_volumes_Å3": {"Sc": 11.2, "In": 32.2, "I": 46.2}}, "structure": {"cell": {"a": 21.403, "b": 5.63, "c": 8.017, "beta": 105.98}, "sites": [["Sc", "2a", 0, 0, 0], ["In", "4i", 0.3153, 0, 0.7523], ["In", "4i", 0.4262, 0, 0.3591], ["I", "2b", 0, 0.5, 0], ["I", "4i", 0.0781, 0, 0.3554], ["I", "4i", 0.1176, 0, 0.8926], ["I", "4i", 0.2774, 0, 0.3304]], "relaxed_in": "r²SCAN+rVV10", "starting_structure": "a calculated one from the Alexandria database"}, "ground_state": {"method": "r²SCAN+rVV10", "program": "our DFT code", "energy_above_hull_meV_per_atom": 57, "magnetic_order": "none"}, "run_times": {"this_property": ["Our DFT code, r²SCAN+rVV10 single point with Bader charges (12 atoms, 100 k-points): 13 s on 16 vCPUs (Intel Xeon)."]}}